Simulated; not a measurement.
{"formula": "K4LiPa3Te8", "space_group": "R-3m", "property": "relaxed structure and formation energy", "method": {"name": "r²SCAN+rVV10", "program": "dft", "known_error": "On compounds of Pa to Cm in our tests, with or without rVV10, it missed over 50 measured formation enthalpies by 0.07 to 0.08 eV per atom and 147 volumes by 2.2% on average. Its competing phases and elements may have used any of our builds. Put on one zero, their energies agreed within 0.13 meV per atom in nine of ten, but about one magnetic run in fifty ended in another state."}, "notes": ["A learned potential took the relaxation's first steps, and DFT finished it. No distortion of lower symmetry was looked for, except any that an order of spins or orbitals brings, so the crystal may be unstable against one.", "The values with spin–orbit coupling rest on a further run, with no atom moved and the spins started along c. All the others leave it out. With Pa to Cm we haven't tested the coupling's effect on the formation energy against measurement, and it can differ much between functionals and between programs.", "The hull is built from a list of measured and predicted phases of these elements, in the same method. Most of those were relaxed by a learned potential and then loosely by DFT, which in a few left the potential's cell as it was.", "In our tests the cohesive energies of Th to Cm missed by up to 1 eV per atom.", "The states at the Fermi level are averaged over about 0.1 eV.", "A label such as K1 counts that element's sites, in the structure's order.", "The formation energy is relative to bcc K, bcc Li, tetragonal Pa and trigonal Te.", "Our list of phases has no other structure of this formula, so none was compared.", "Few compounds of Pa have been made, so a missing competing phase is likelier than usual.", "A partly filled 5f shell has several states in r²SCAN, and a calculation can end in one that is up to 0.1 eV per atom above the lowest, with another gap and another ranking of the magnetic orders. In our tests, r²SCAN's volumes for metals with moments on uranium, plutonium or americium ran from 6% too small to 15% too large.", "Protactinium has no stable isotope, so this crystal is radioactive.", "DFT can miss strong correlation in the 5f bands of protactinium, so the real states at the Fermi level may be quite different.", "r²SCAN+rVV10 can give a metal moments that are too large, or that the real one lacks, and can choose the wrong order."], "caution": "Some of these results are doubtful; see the notes after them.", "structure": {"cell": {"a": 8.961, "c": 24.422}, "sites": [["K", "3a", 0, 0, 0], ["K", "9e", 0.5, 0, 0], ["Li", "3b", 0, 0, 0.5], ["Pa", "9d", 0.5, 0, 0.5], ["Te", "6c", 0, 0, 0.2394], ["Te", "18h", 0.1659, 0.8341, 0.0963]], "relaxed_in": "r²SCAN+rVV10", "before_relaxation": {"source": "a calculated one from the Alexandria database", "space_group": "R-3m", "cell": {"a": 8.98, "c": 24.811}, "sites": [["K", "3a", 0, 0, 0], ["K", "9e", 0.5, 0, 0], ["Li", "3b", 0, 0, 0.5], ["Pa", "9d", 0.5, 0, 0.5], ["Te", "6c", 0, 0, 0.2379], ["Te", "18h", 0.1656, 0.8344, 0.0977]]}}, "values": {"formation_energy_eV_per_atom": -1.198, "energy_above_hull_meV_per_atom": 24, "cohesive_energy_eV_per_atom": 4.07, "band_gap_eV": 0.0, "states_at_fermi_level_per_eV_per_atom": 0.45, "unenhanced_sommerfeld_coefficient_mJ_per_K2_per_mol_of_atoms": 1.06, "density_g_per_cm3": 5.51, "volume_Å3_per_atom": 35.38, "magnetic_order": "ferromagnetic", "kind_of_order_is_decided_in_this_method": false, "net_moment_μB_per_formula_unit": 4.0, "formation_energy_with_spin_orbit_eV_per_atom": -1.191, "band_gap_with_spin_orbit_eV": 0.0, "states_at_fermi_level_with_spin_orbit_per_eV_per_atom": 0.57, "dimensions_of_bonding": 3, "is_polar": false, "nearest_neighbours_Å": {"Pa–Te": 3.1, "Li–Te": 3.12, "K–Te": 3.46}, "neighbours": {"K1": "6 Te at 3.49 Å [KTe₆ octahedron, angles 80 to 100°]", "K2": "6 Te (2 at 3.46 and 4 at 3.50 Å) [KTe₆ octahedron, angles 80 to 100°]", "Li": "6 Te at 3.12 Å [LiTe₆ octahedron]", "Pa": "6 Te (4 at 3.10 and 2 at 3.14 Å) [PaTe₆ octahedron]", "Te1": "3 Pa at 3.14 Å and 3 K at 3.46 Å", "Te2": "2 Pa at 3.10 Å, 1 Li at 3.12 Å and 3 K (1 at 3.49 and 2 at 3.50 Å)"}, "lowest_mixture_of_other_formulas": [{"formula": "K2PaTe3", "space_group": "C2/m", "share_of_atoms": 0.562, "formation_energy_eV_per_atom": -1.274, "structure_is_by_analogy": true}, {"formula": "K2Li2PaTe4", "space_group": "C2/m", "share_of_atoms": 0.281, "formation_energy_eV_per_atom": -1.245, "structure_is_from": "Alexandria"}, {"formula": "Pa7Te12", "space_group": "P-6", "share_of_atoms": 0.146, "formation_energy_eV_per_atom": -1.039, "structure_is_by_analogy": true}, {"formula": "Pa7Te", "space_group": "Fm-3m", "share_of_atoms": 0.01, "formation_energy_eV_per_atom": -0.245, "structure_is_from": "Alexandria"}], "energy_above_that_mixture_meV_per_atom": 24}, "notes_on_the_results": {"notes": ["Through its 6 Te, Li shares edges with 6 Pa. Through its 6 Te, Pa shares edges with 2 Li and 4 Pa. That count leaves out K.", "The moments on protactinium are the spins alone, without the orbital moment, which opposes the spin and is usually as large or larger. The real moments on protactinium, and their order, may be quite different, and in many such metals they vanish.", "The magnetic order is undecided, since the lowest states are too close to rank with confidence."]}, "run_times": {"relaxation_and_ground_state": ["The learned potential PET-MAD, first guess at the structure, which DFT may not use (16 atoms): 12 s on 4 vCPUs (Intel Xeon).", "r²SCAN+rVV10 single point (16 atoms, 25 k-points, spin-polarised): 42 s on 4 vCPUs (Intel Xeon).", "r²SCAN+rVV10 single point, 10 runs (light settings): from 8 s (16 atoms, 108 k-points) to 3.0 min (64 atoms, 64 k-points, spin-polarised) on 16 vCPUs (Intel Xeon), summing to 9.2 min.", "r²SCAN+rVV10 relaxation, 7 runs (spin-polarised): from 23 s (16 atoms, 108 k-points, 2 steps) to 10 min (32 atoms, 256 k-points, 2 steps) on 16 vCPUs (Intel Xeon), summing to 19 min.", "r²SCAN+rVV10 single point with band energies, 2 runs (16 atoms, 8×8×8 k-mesh, spin-polarised): 73 s (bands at 22 k-points) and 1.9 min (bands at 60 k-points) on 16 vCPUs (Intel Xeon).", "r²SCAN+rVV10 single point with density of states (16 atoms, 50 k-points, 400-point k-mesh for the density of states, spin-polarised): 70 s on 16 vCPUs (Intel Xeon).", "r²SCAN+rVV10+SOC single point with density of states (16 atoms, 50 k-points, 400-point k-mesh for the density of states): 87 s on 16 vCPUs (Intel Xeon).", "Together these used 9.1 vCPU-hours."]}}